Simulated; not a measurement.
{"formula": "Au2ZnGa", "space_group": "C2/c", "property": "optical response and colour of a metal", "method": {"name": "r²SCAN", "program": "dft", "known_error": "In our tests on 21 metals, its reflectance near 633 nm missed the measured one by 4 percentage points in the median, but by 19 to 28 in copper, TiN and AuAl₂, and in an earlier test by 38 in VN."}, "notes": ["The spectrum is that of independent particles, without local fields or spin–orbit coupling. The free electrons' damping isn't calculated, but taken as 0.1 eV. The transitions between bands are smeared by 0.1 eV, and their lifetimes, which would smooth peaks and dips, are left out.", "A reflectance is a flat surface's at normal incidence, and the colour is that of its mirror reflection in daylight. They and ε are means over polarisations. The film is free-standing and has that mean ε, and the sunlight is AM1.5G. The sphere is far smaller than the wavelength, and a value for a range is a mean over photon energy.", "r²SCAN puts the filled d bands of Au too high, so any transitions from them begin too low, in a true metal by some tenths of an eV.", "The lowest plasmon is taken as the first energy at which ε₁ rises through zero with an ε₂ under 2, or under 5 if that zero is sharp. The strongest peak of energy loss can lie far higher. Over 8 eV ε₁ often grazes zero, so the plasmon can be many eV wide, and another zero could have counted. Its energy hasn't been tested against measurement."], "structure": {"cell": {"a": 7.241, "b": 7.392, "c": 6.443, "beta": 125.19}, "sites": [["Au", "8f", 0.2073, 0.1601, 0.2665], ["Zn", "4e", 0, 0.4698, 0.25], ["Ga", "4e", 0, 0.854, 0.25]], "relaxed_in": "r²SCAN", "starting_structure": "a calculated one from the Alexandria database"}, "values": {"unscreened_plasma_energy_of_free_electrons_eV": 6.96, "least_unscreened_plasma_energy_over_polarisations_eV": 6.72, "polarisation_of_plasmon_and_onset": "none, as they are those of the mean ε", "lowest_plasmon_eV": 10.92, "interband_onset_eV": null, "reflectance_percent": {"450 nm": 77, "550 nm": 78, "633 nm": 78, "650 nm": 78}, "permittivity_at_633_nm": {"ε1": -25, "ε2": 24}, "interband_ε2": {"0.5 eV": 108, "0.75 eV": 78, "1 eV": 57, "1.25 eV": 44, "1.5 eV": 34, "2 eV": 22, "3 eV": 8.3, "5 eV": 4.1}, "plasmonic_quality_−ε1/ε2_at_633_nm": 1.0, "colour_CIELAB": {"L*": 91, "a*": 0, "b*": 1, "C*": 1}, "sunlight_absorbed_by_an_opaque_piece_percent": 21, "daylight_through_a_10_nm_film_percent": 17, "width_of_hyperbolic_range_eV": 0.0, "absorption_of_a_small_sphere_in_water_um2_per_um3": {"400 to 700 nm": 9.5, "700 to 1350 nm": 2.3}, "mean_interband_ε2_from_800_to_2500_nm": 61}, "ground_state": {"method": "r²SCAN", "program": "dft", "energy_above_hull_meV_per_atom": 73, "magnetic_order": "none"}, "notes_on_the_results": {"notes": ["The free electrons' plasma energy is 6.96 eV (7.3 nearly perpendicular to the ab plane, 6.8 at 3° from a and 6.7 along b). With the transitions between bands, the lowest plasmon lies at 10.92 eV, where the mean ε₁ rises through zero and ε₂, with the free electrons' part, is 1.6.", "The mean ε₂ of the transitions between bands is already over 1 at 0.3 eV, the lowest energy that is looked at, so no onset is given. A clear window, in which it stays under 1 just above the plasmon, is looked for only where the plasmon lies under 5 eV.", "At 633 nm, by axis, ε is −30 + 20i along b, −26 + 26i at 18° from c and −18 + 26i at 17° from a. Depending on the polarisation, the reflectance runs from 73 to 83%, a contrast of 11 points by the unrounded values.", "The absorption of a small sphere of it in water has no strong, clear peak between 0.5 and 5 eV, but rises to 122 μm² per μm³ by 5 eV. The sphere's plasmon needs ε₁ near −3.5 and a small ε₂."]}, "run_times": {"this_property": ["r²SCAN single point with independent-particle optics (8 atoms, 384 k-points, 96-point k-mesh for the optics, 107 bands, k·p interpolation between the k-points): 2.6 min on 4 vCPUs (Intel Xeon)."]}}